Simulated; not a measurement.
{"formula": "Na2MnGe2Se6", "space_group": "I4/mcm", "property": "relaxed structure and ground state", "method": {"name": "RPBE", "program": "dft", "in_general": "The crystal is relaxed with density functional theory in a plane-wave PAW code, using RPBE, a GGA functional, with spin. DFT starts from a learned potential's guess (PET-MAD or PET-OMat) where that lies near the starting structure, and from the starting structure too where the guess goes far. A few collinear magnetic orders are tried wherever a moment survives, and the relaxation keeps the starting symmetry unless such an order lowers it. All this is at 0 K, for perfectly ordered crystals, without zero-point energy, spin–orbit coupling, a Hubbard U or long-range dispersion forces."}, "structure": {"cell": {"a": 8.232, "c": 19.538}, "sites": [["Na", "8f", 0, 0, 0.1238], ["Mn", "4b", 0, 0.5, 0.25], ["Ge", "8g", 0, 0.5, 0.0834], ["Se", "8h", 0.1565, 0.6565, 0], ["Se", "16l", 0.1617, 0.6617, 0.3414]], "relaxed_in": "RPBE", "starting_structure": "a measured one from the Crystallography Open Database", "before_relaxation": {"space_group": "I4/mcm", "cell": {"a": 7.772, "c": 19.077}, "sites": [["Na", "8f", 0, 0, 0.113], ["Mn", "4b", 0, 0.5, 0.25], ["Ge", "8g", 0, 0.5, 0.0842], ["Se", "8h", 0.1624, 0.6624, 0], ["Se", "16l", 0.1705, 0.6705, 0.3423]]}}, "values": {"volume_Å3_per_atom": 30.09, "density_g_per_cm3": 3.61, "formation_energy_eV_per_atom": -0.581, "band_gap_eV": 1.21, "least_direct_gap_eV": 1.24, "magnetic_order": "antiferromagnetic", "net_spin_moment_μB_per_formula_unit": 0.0, "largest_atomic_spin_moment_μB": 4.22}, "measured": ["Measured at 153 K: a = 7.772 Å and c = 19.077 Å (Zhou et al., Journal of Materials Chemistry C, 2016; COD 7235124). The relaxed volume is 14.9% larger. In the measured cell, the relaxed fractional coordinates put every atom within 0.21 Å of its measured place."], "notes_on_the_results": {"notes": ["Relaxed Na₂MnGe₂Se₆: space group I4/mcm, 22 atoms in the primitive cell, 30.09 Å³ per atom, 3.61 g/cm³", "Neighbours: Na has 4 Se at 3.16 Å [NaSe₄, all to one side, with angles of 87 and 155°]. Mn has 4 Se at 2.60 Å [MnSe₄ tetrahedron, angles 93 to 118°]. Ge has 4 Se (2 at 2.39 and 2 at 2.44 Å) [GeSe₄ tetrahedron, angles 96 to 114°]. Se1 has 2 Ge at 2.44 Å (84° apart). Se2 has 1 Ge at 2.39 Å, 1 Mn at 2.60 Å (Ge–Se–Mn 81°) and 2 Na at 3.16 Å. The shortest Mn–Ge distance is 3.25 Å and Ge–Ge 3.26 Å.", "DFT ends in this structure both from the starting structure and from a learned potential's guess.", "Formation energy: −0.581 eV per atom, from bcc Na (space group Im-3m), α-Mn (space group I-43m, taken as ferrimagnetic, unlike the real metal), Ge (space group Fd-3m) and trigonal Se (space group P3_121).", "Magnetism: antiferromagnetic, with no net moment. Spins are opposed in all of the Mn–Mn pairs at 5.82 Å and in none at 8.23 Å. The spins form alternating (100) layers, 4.1 Å apart. The moments within atomic spheres, whose radii are about 0.4 of each atom's shortest bond and so grow with it, are Mn ±4.22 μB.", "This is the lowest state found from seven collinear starts. On the structure relaxed from parallel spins, rougher runs with fewer k-points give the states these energies in meV per Mn, by the share of Mn–Mn pairs that are opposed: this order (all at 5.82 Å and none at 9.77 Å), −7.9; none at 5.82 Å and all at 9.77 Å, −6.2; half at 5.82 Å and half at 9.77 Å, −6.0; half at 5.82 Å and all at 9.77 Å, −5.0; parallel, 0. With the full k-points, and relaxed only where that promised a gain, this state lies 8.6 meV per Mn below parallel spins. Relaxing this order promised next to no gain, so its structure is the one to which the parallel start relaxed. The list leaves out further states, from −4.4 up.", "Band gap (RPBE): 1.21 eV, indirect. The least direct gap is 1.24 eV. That is in the zone of the magnetic cell, which is twice as large as the crystal's primitive cell and folds its bands."]}, "run_times": {"this_calculation": ["RPBE single point, 12 runs (spin-polarised): from 30 s (22 atoms, 16 k-points) to 1.7 min (22 atoms, 75 k-points) on 4 vCPUs (Intel Xeon), summing to 12 min.", "RPBE single point, 2 runs (44 atoms, spin-polarised): 16 s (16 k-points, light settings) and 51 s (32 k-points) on 16 vCPUs (Intel Xeon).", "RPBE relaxation (22 atoms, 16 k-points, spin-polarised, 8 steps): 14 s on 16 vCPUs (Intel Xeon).", "RPBE relaxation (22 atoms, 9 k-points, spin-polarised, 6 steps): 31 s on 4 vCPUs (Intel Xeon).", "RPBE single point with band energies, 2 runs (44 atoms, 32 k-points, spin-polarised): 1.8 min (bands at 28 k-points) and 1.8 min (bands at 47 k-points) on 16 vCPUs (Intel Xeon).", "Together these used 2.2 vCPU-hours."]}}